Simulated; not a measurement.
{"defect": "interstitial Ge", "place": "7.0 Å into the Si₀.₇₅Ge₀.₂₅ from interface 4, the lower (001) face of Si₀.₇₅Ge₀.₂₅ under SiO₂", "stack": "HfO₂/SiO₂ on Si₀.₇₅Ge₀.₂₅(001)", "series": ["interstitial Ge in a stack of HfO₂/SiO₂ on Si₀.₇₅Ge₀.₂₅(001), by its depth at interface 4, the lower (001) face of Si₀.₇₅Ge₀.₂₅ under SiO₂"], "model": "The clean cell has 289 atoms and is 10.9 × 10.9 Å in the plane. It repeats 16 Å of Si₀.₇₅Ge₀.₂₅, 6 Å of amorphous SiO₂, 10 Å of amorphous HfO₂ and 6 Å of amorphous SiO₂, with no vacuum. The cell is a periodic stack of 16 Å of Si₀.₇₅Ge₀.₂₅(001), at Si's r²SCAN lattice in the plane, and 10 Å of amorphous HfO₂, of about 9.5 g/cm³, with 6 Å of amorphous SiO₂ between them on each side. The alloy is ordered, and its outermost plane on each face is all Si. The channel's two faces have 24 Si–O and 4 Si–H bonds, and 2 Si–Si between their own atoms. The film has just enough oxygen to close every shell. The learned potentials NEP89 and PET-MAD melted the film and cooled it over about 160 ps, with restraints that kept the faces' chosen bonds, the layers and a small dipole, and kept it from crystallising. It was chosen from several such quenches for a clean gap and a weak field in the channel, in r²SCAN, as HfO₂/SiO₂ on Si(001), whose elements were then changed. r²SCAN made and undid 12 defects in it, to let it settle, and relaxed its atoms and its period. A real interface has many local structures, and this is only one model.", "method": "Plane-wave PAW DFT in our DFT code, with waves that fade out about a cutoff of 510 eV and end at 561, the one k-point (¼, ¼, ¼) and 0.01 eV of Gaussian smearing. The meta-GGA r²SCAN and the screened hybrid HSE06 each relaxed all the atoms, at a fixed lattice. The learned potential PET-MAD, which knows no charge, relaxed 64 starts near this site and proposed 27 forms. Rough neutral single points, and then the relaxed states' orbitals, suggested which charges could be stable with the Fermi level between about -0.3 and 1.2 eV on HSE06's scale below. No charge past ±4 was tried, nor past ±2 in a cell that differs from the clean one only by an O atom or an added H. r²SCAN relaxed the likeliest forms, and some that were built by rule, with the charge +2, +1, 0, −1 or −2. In each charge that it held, it also relaxed any new form among the lowest two that another learned potential found from those forms and 32 or more distortions. That search had two rounds, whose starts and forms are counted together, repeats included. The second had more and other distortions, and handed up to twice as many forms to r²SCAN. HSE06 relaxed the lowest of them and further starts, with the charge +2, +1, 0, −1 or −2. Each charge's lowest state was then solved again, in every functional, with a free spin and a search for lower electronic states. A charge counts only if it stays at the defect. Its periodic images are removed by this study's own solution of Komsa and Pasquarello's model, with a Gaussian charge and a fitted dipole between layers of calculated permittivity, lined up at the far atoms. As a check, HSE06 relaxed each state again in a cell of twice the area, without that search. A layer's band edges are calculated apart, in the same functional on a k-mesh, and lined up by the potential at its inner atoms. They are the bulk material's, and lack a thin layer's confinement, though a monolayer's are those of the lone sheet. A crystal's have r²SCAN's shift from spin–orbit coupling, which nothing else has, and a glass's lie in the tails of its bands. No energy has vibrations or temperature.", "known_errors": "Against 10 measured levels of dangling bonds at Si and SiC under SiO₂, HSE06 was 0.58 eV off on average (28% of the gap). That failed our check, as it did no better between like cases than predicting no change. On Si its +1/0 levels were on average 0.31 eV too low (28%), and its 0/−1 levels 0.13 eV too high (12%). On SiC those of a C adatom over a second-layer C, which may not be the measured centre, were 2.01 eV too high (62%). Against 46 measured levels of main-group defects in bulk crystals, placed in the middle of such stacks' channels, HSE06 gave a value for 43, and was 0.13 eV off on average (7% of the gap). That missed our marks, but beat predicting no change between like cases. Against 24 measured levels of transition metals placed likewise, HSE06 was 0.18 eV off on average (13% of the gap). That passed our check. Against 9 measured levels in insulators, which are less surely assigned, HSE06 gave a value for 7, and was 0.54 eV off on average (8% of the insulator's calculated gap), mostly too low. That missed our marks, but beat predicting no change between like cases. Against 36 measured valence offsets at insulators, HSE06 was 0.73 eV off on average (36% of their size), mostly too low. That missed our marks, but beat predicting no change between like cases. HSE06's isotropic hyperfine couplings were a median of 22% from 9 measured ones. That missed our marks, but beat predicting no change between like cases. This stack's HSE06 barrier for holes from amorphous HfO₂ into amorphous SiO₂, as a mean over its interfaces, is 0.54 eV (53%) under the median of 2 laboratories' measurements. A 4×4 k-mesh moved r²SCAN's formation energies of seven defects by up to 0.03 eV (about 1%) in a stack on Si that is 12 Å wide, and a Si vacancy's by 0.18 eV (about 5%) in one of 11 Å. The search for forms had one round unless the method says two, and it can miss a lower one, above all in a glass. After one round, a harder search put some charge over 0.1 eV lower in r²SCAN in 18 of 70 random defects, by 0.55 eV on average (19% of those formation energies) and up to 1.3. After two, a third round did so in 8 of 50 others, by 0.47 eV on average (23% of those formation energies) and up to 1.0. A state with fewer than two unpaired electrons had our DFT code's light search for lower electronic states, and its standard one lowered none of 180 such states. In 139 defects, VASP's r²SCAN levels on the same structures differed by 0.02 eV on average (0.8% of the first layer's HSE06 gap).", "notes": ["In charge +1 the atoms ended in different forms in HSE06 and r²SCAN, so part of their difference is one of structure.", "A cell of twice the area moves HSE06's energy of charge −2 by +0.19 eV, so the values aren't converged to better than that.", "At a level outside the gap of Si₀.₇₅Ge₀.₂₅, one of the two charges would in time give its carrier to those bands. It stays at the defect here, since this thin cell's gap is wider or its own atoms hold it."], "conventions": "Edges, levels and orbitals count from each functional's own valence edge of Si₀.₇₅Ge₀.₂₅, where that layer comes nearest to the defect. A formation energy has the Fermi level there, and exchanges atoms with Ge. A solid element has its r²SCAN structure, a dense k-mesh, and no spin unless it's Cr, Mn, Fe, Co or Ni. Atoms keep their numbers in the clean stack. The near atoms' places count from the defect's centre, with z across the layers. Each is at its periodic image nearest that, so a bond may cross the cell's edge. An IAO charge is an atom's charge in our DFT code's intrinsic atomic orbitals. A distortion includes any shift of whole layers against each other, which so small a cell can exaggerate.", "band_edges_eV": {"HSE06": {"Si₀.₇₅Ge₀.₂₅": {"valence": 0.0, "conduction": 0.91}, "amorphous HfO₂": {"valence": -3.48, "conduction": 2.08}, "amorphous SiO₂": {"valence": -4.05, "conduction": 3.43}}, "HISS": {"Si₀.₇₅Ge₀.₂₅": {"valence": 0.0, "conduction": 1.17}, "amorphous HfO₂": {"valence": -3.91, "conduction": 2.45}, "amorphous SiO₂": {"valence": -4.58, "conduction": 3.96}}, "TASK": {"Si₀.₇₅Ge₀.₂₅": {"valence": 0.0, "conduction": 0.84}, "amorphous HfO₂": {"valence": -3.22, "conduction": 2.09}, "amorphous SiO₂": {"valence": -3.83, "conduction": 4.66}}, "r²SCAN": {"Si₀.₇₅Ge₀.₂₅": {"valence": 0.0, "conduction": 0.57}, "amorphous HfO₂": {"valence": -2.97, "conduction": 1.48}, "amorphous SiO₂": {"valence": -3.44, "conduction": 2.92}}, "G₀W₀ from HSE06, in the bulk crystal, on HSE06's scale, with no like correction to the defect's levels": {"known_error": "G₀W₀'s edges aren't shown to be better than the hybrids'. It has no vertex terms or vibrations, its gap of Si is 1.41 eV, or 26% over the 1.12 measured at room temperature, and a start from r²SCAN made seven crystals' gaps 6 to 15% narrower.", "Si₀.₇₅Ge₀.₂₅": {"valence": -0.55, "conduction": 0.63}}}, "lowest held charges as the Fermi level rises through the gap of Si₀.₇₅Ge₀.₂₅": {"HSE06": ["+2", "0", "−1"], "HISS": ["+2", "0", "−1"], "TASK": ["+2", "0"], "r²SCAN": ["+2", "0"]}, "charge_transition_levels": [{"charges": "+2/+1", "eV": {"HISS": 0.65, "TASK": 0.38, "r²SCAN": 0.31}, "against Si₀.₇₅Ge₀.₂₅": {"in the gap": ["HSE06", "HISS", "TASK", "r²SCAN"]}, "in_HSE06": {"both_charges_can_be_the_lowest": false, "mass_weighted_distortion_angstrom_root_u": 36.1, "note": "The two charges differ in their bonds, so the distortion and any relaxation energy include that rebonding, which may have a barrier.", "from the edges of Si₀.₇₅Ge₀.₂₅, eV": {"over_valence": 0.57, "under_conduction": 0.35}, "from the edges of amorphous HfO₂, eV": {"over_valence": 4.04, "under_conduction": 1.51}, "from the edges of amorphous SiO₂, eV": {"over_valence": 4.61, "under_conduction": 2.86}, "eV in a cell of twice the area": 0.61}}, {"charges": "+2/0", "eV": {"HISS": 0.43, "TASK": 0.13, "r²SCAN": 0.14}, "against Si₀.₇₅Ge₀.₂₅": {"in the gap": ["HSE06", "HISS", "TASK", "r²SCAN"]}, "in_HSE06": {"both_charges_can_be_the_lowest": true, "mass_weighted_distortion_angstrom_root_u": 37.3, "note": "The two charges differ in their bonds, so the distortion and any relaxation energy include that rebonding, which may have a barrier.", "from the edges of Si₀.₇₅Ge₀.₂₅, eV": {"over_valence": 0.32, "under_conduction": 0.59}, "from the edges of amorphous HfO₂, eV": {"over_valence": 3.8, "under_conduction": 1.75}, "from the edges of amorphous SiO₂, eV": {"over_valence": 4.37, "under_conduction": 3.1}, "eV in a cell of twice the area": 0.35}}, {"charges": "+1/0", "eV": {"HISS": 0.22, "TASK": -0.12, "r²SCAN": -0.03}, "against Si₀.₇₅Ge₀.₂₅": {"in the gap": ["HSE06", "HISS"], "under the valence edge": ["TASK", "r²SCAN"]}, "in_HSE06": {"both_charges_can_be_the_lowest": false, "note": "The two charges differ in their bonds, so the distortion and any relaxation energy include that rebonding, which may have a barrier.", "from the edges of Si₀.₇₅Ge₀.₂₅, eV": {"over_valence": 0.08, "under_conduction": 0.84}, "from the edges of amorphous HfO₂, eV": {"over_valence": 3.55, "under_conduction": 2.0}, "from the edges of amorphous SiO₂, eV": {"over_valence": 4.12, "under_conduction": 3.35}, "at the fixed atoms of charge +1": {"vertical_level_eV": 0.34, "relaxation_energy_eV": 0.26}, "eV in a cell of twice the area": 0.09}}, {"charges": "0/−1", "eV": {"HISS": 1.17, "TASK": 0.84, "r²SCAN": 0.62}, "against Si₀.₇₅Ge₀.₂₅": {"in the gap": ["HSE06", "HISS"], "over the conduction edge": ["TASK", "r²SCAN"]}, "in_HSE06": {"both_charges_can_be_the_lowest": true, "from the edges of Si₀.₇₅Ge₀.₂₅, eV": {"over_valence": 0.89, "under_conduction": 0.02}, "from the edges of amorphous HfO₂, eV": {"over_valence": 4.37, "under_conduction": 1.19}, "from the edges of amorphous SiO₂, eV": {"over_valence": 4.94, "under_conduction": 2.54}, "at the fixed atoms of charge 0": {"vertical_level_eV": 0.99, "relaxation_energy_eV": 0.1}, "at the fixed atoms of charge −1": {"vertical_level_eV": 0.78, "relaxation_energy_eV": 0.11}, "eV in a cell of twice the area": 0.94}}, {"charges": "−1/−2", "against Si₀.₇₅Ge₀.₂₅": {"over the conduction edge": ["HSE06", "HISS", "TASK"]}, "in_HSE06": {"both_charges_can_be_the_lowest": true, "mass_weighted_distortion_angstrom_root_u": 4.5, "from the edges of Si₀.₇₅Ge₀.₂₅, eV": {"under_conduction": -0.21}, "from the edges of amorphous HfO₂, eV": {"over_valence": 4.6, "under_conduction": 0.95}, "from the edges of amorphous SiO₂, eV": {"over_valence": 5.17, "under_conduction": 2.3}, "at the fixed atoms of charge −2": {"vertical_level_eV": 0.9, "relaxation_energy_eV": 0.23}, "eV in a cell of twice the area": 1.18}}], "U = E(q+1) + E(q−1) − 2E(q), in eV, by q": {"+1": {"HSE06": -0.49, "HISS": -0.43, "TASK": -0.5, "r²SCAN": -0.35}, "0": {"HSE06": 0.81, "HISS": 0.95, "TASK": 0.96, "r²SCAN": 0.65}, "−1": {"HSE06": 0.24, "HISS": 0.26, "TASK": 0.28}}, "charge_states": [{"charge": "+2", "formation_energy_eV": {"HSE06": 3.27, "HISS": 3.43, "r²SCAN": 3.63}, "in_HSE06": {"net_spin_moment_mu_B": 0, "atoms": [{"atom": "Ge290", "bonds_angstrom": {"Si34": 2.492, "Si50": 2.519, "Si33": 2.52, "Si49": 2.523, "Ge45": 2.762, "Ge44": 2.812}, "iao_charge": 0.23}], "new_bonds_angstrom": {"Si33–Ge290": 2.52, "Si34–Ge290": 2.49, "Ge44–Ge290": 2.81, "Ge45–Ge290": 2.76, "Si49–Ge290": 2.52, "Si50–Ge290": 2.52}, "largest_move_of_a_host_atom_angstrom": {"within 5 Å": 0.16, "beyond": 0.07}, "included_correction_for_periodic_images_eV": -0.28, "near_atoms_angstrom": {"Si36": [-1.0, -0.56, -1.08], "Si47": [0.36, -1.89, 0.34], "Si42": [-2.34, 0.78, 0.34], "Si55": [1.72, -0.57, 1.74], "Si29": [0.31, 0.83, -2.47], "Si50": [-0.94, 2.1, 1.83], "Si37": [1.69, 2.14, -1.1], "Ge46": [3.06, 0.8, 0.31], "Si61": [0.46, 0.77, 3.18], "Ge45": [0.41, 3.53, 0.32], "Si52": [-0.96, -3.25, 1.75], "Si39": [1.76, -3.23, -1.0], "Si28": [-2.39, -1.89, -2.48], "Ge51": [-3.75, -0.53, 1.75], "Ge290": [-2.35, 3.55, 0.33], "Ge23": [1.72, -0.47, -3.89], "Ge60": [-2.34, -1.91, 3.16], "Si33": [-3.8, 2.08, -1.11], "Ge44": [-2.39, -4.52, 0.34], "Si34": [-0.95, 5.0], "Si49": [-3.84, 4.98, 1.79]}}, "change of HSE06's formation energy in a cell of twice the area, eV": 0.03, "higher_forms_without_the_electronic_search": {"r²SCAN": [{"eV_higher": 0.11, "net_spin_moment_mu_B": 0, "new_bonds_angstrom": {"Ge26–Ge290": 2.52, "Si29–Ge290": 2.49, "Si34–Ge290": 2.73, "Si42–Ge290": 2.52, "Ge45–Ge290": 2.53}}]}}, {"charge": "+1", "formation_energy_eV": {"HSE06": 3.84, "HISS": 4.07, "r²SCAN": 3.95}, "in_HSE06": {"net_spin_moment_mu_B": 1, "atoms": [{"atom": "Ge290", "bonds_angstrom": {"Si36": 2.387, "Si47": 2.411, "Si55": 2.667, "Si42": 2.709}, "bond_angles_degrees": [55.5, 56.2, 95.7, 115.3, 131.7, 151.2], "iao_charge": 0.04}, {"atom": "Si36", "bonds_angstrom": {"Si28": 2.305, "Ge290": 2.387, "Si29": 2.392, "Si42": 2.419}, "bond_angles_degrees": [68.6, 72.0, 113.7, 121.1, 123.5, 140.2], "iao_charge": 0.04, "iao_charge_in_the_clean_stack": 0.01}, {"atom": "Si47", "bonds_angstrom": {"Si39": 2.321, "Si52": 2.33, "Si55": 2.374, "Ge290": 2.411}, "bond_angles_degrees": [67.7, 114.1, 114.9, 115.8, 117.2, 118.1], "iao_charge": -0.02, "iao_charge_in_the_clean_stack": 0.0}], "new_bonds_angstrom": {"Si36–Ge290": 2.39, "Si42–Ge290": 2.71, "Si47–Ge290": 2.41, "Si55–Ge290": 2.67}, "broken_bonds_angstrom": {"Si36–Si47": 3.56}, "largest_move_of_a_host_atom_angstrom": {"within 5 Å": 0.77, "beyond": 0.16}, "hirshfeld_spins": {"Si36": 0.3, "Si47": 0.11, "Ge290": 0.08}, "hyperfine_couplings_MHz": [{"atom": "Si36", "isotope": "Si-29", "isotropic": -74.2, "principal_values": [-169.7, -27.4, -25.5]}, {"atom": "Si47", "isotope": "Si-29", "isotropic": -52.5, "principal_values": [-84.4, -36.7, -36.4]}, {"atom": "Si33", "isotope": "Si-29", "isotropic": -26.8, "principal_values": [-29.9, -26.1, -24.5]}, {"atom": "Si55", "isotope": "Si-29", "isotropic": -17.1, "principal_values": [-23.0, -14.8, -13.4]}], "localised_orbitals": [{"eV": 0.35, "spin": "down", "filling": 0.0, "share_on_the_near_atoms": 0.61, "largest_shares": {"Si36": 0.23, "Si47": 0.09, "Ge290": 0.08, "Si55": 0.04}}, {"eV": 0.69, "spin": "up", "filling": 0.0, "share_on_the_near_atoms": 0.57, "largest_shares": {"Ge290": 0.21, "Si36": 0.06, "Si29": 0.04, "Si42": 0.04}}, {"eV": 0.75, "spin": "down", "filling": 0.0, "share_on_the_near_atoms": 0.56, "largest_shares": {"Ge290": 0.2, "Si36": 0.06, "Si29": 0.04, "Si42": 0.04}}], "included_correction_for_periodic_images_eV": -0.07, "near_atoms_angstrom": {"Ge290": [0.14, 0.21, 0.11], "Si36": [-1.52, -0.22, -1.56], "Si47": [0.61, -2.1, 0.59], "Si42": [-2.46, 0.94, 0.35], "Si55": [1.91, -0.63, 1.91], "Si29": [0.29, 0.96, -2.59], "Si37": [1.68, 2.17, -1.06], "Si50": [-0.98, 2.17, 1.77], "Ge46": [3.12, 0.79, 0.34], "Si61": [0.44, 0.8, 3.13], "Ge45": [0.32, 3.55, 0.33], "Si39": [1.79, -3.29, -1.01], "Si52": [-0.98, -3.32, 1.8], "Ge51": [-3.73, -0.55, 1.72], "Si28": [-2.55, -1.99, -2.61], "Ge23": [1.68, -0.48, -3.89], "Ge60": [-2.31, -1.9, 3.16]}}, "change of HSE06's formation energy in a cell of twice the area, eV": 0.07, "higher_forms_without_the_electronic_search": {"HSE06": [{"eV_higher": 0.06, "net_spin_moment_mu_B": 1, "new_bonds_angstrom": {"Si33–Ge290": 2.45, "Si34–Ge290": 2.66, "Si41–Ge290": 2.62, "Si42–Ge290": 2.6, "Si49–Ge290": 2.49, "Si50–Ge290": 2.49, "Si58–Ge290": 2.66}}], "r²SCAN": [{"eV_higher": 0.04, "net_spin_moment_mu_B": 1, "new_bonds_angstrom": {"Si36–Ge290": 2.38, "Si42–Ge290": 2.71, "Si47–Ge290": 2.41, "Si55–Ge290": 2.66}, "broken_bonds_angstrom": {"Si36–Si47": 3.55}}, {"eV_higher": 0.08, "net_spin_moment_mu_B": 1, "new_bonds_angstrom": {"Si33–Ge290": 2.44, "Si34–Ge290": 2.66, "Si41–Ge290": 2.62, "Si42–Ge290": 2.6, "Si49–Ge290": 2.47, "Si50–Ge290": 2.48, "Si58–Ge290": 2.66}}, {"eV_higher": 0.19, "net_spin_moment_mu_B": 1, "new_bonds_angstrom": {"Si29–Ge290": 2.49, "Ge32–Ge290": 2.8, "Si36–Ge290": 2.6, "Si37–Ge290": 2.56, "Ge46–Ge290": 2.52, "Si47–Ge290": 2.49, "Si55–Ge290": 2.68}}, {"eV_higher": 0.24, "net_spin_moment_mu_B": 1, "new_bonds_angstrom": {"Si18–Ge290": 2.61, "Ge26–Ge290": 2.48, "Si29–Ge290": 2.43, "Si33–Ge290": 2.54, "Si36–Ge290": 2.59, "Si42–Ge290": 2.47}}, {"eV_higher": 0.27, "net_spin_moment_mu_B": 1, "new_bonds_angstrom": {"Ge26–Ge290": 2.78, "Si29–Ge290": 2.43, "Si36–Ge290": 2.59, "Si37–Ge290": 2.53, "Si42–Ge290": 2.47, "Ge45–Ge290": 2.5, "Si50–Ge290": 2.7}}, {"eV_higher": 0.37, "net_spin_moment_mu_B": 1, "new_bonds_angstrom": {"Si36–Ge290": 2.24, "Si42–Ge290": 2.32, "Si47–Ge290": 2.31}, "broken_bonds_angstrom": {"Si36–Si42": 3.36, "Si36–Si47": 4.07}}]}}, {"charge": "0", "formation_energy_eV": {"HSE06": 3.91, "HISS": 4.29, "r²SCAN": 3.92}, "in_HSE06": {"net_spin_moment_mu_B": 0, "atoms": [{"atom": "Ge290", "bonds_angstrom": {"Si36": 2.322, "Si47": 2.361, "Si42": 2.676}, "bond_angles_degrees": [57.2, 111.7, 123.7], "iao_charge": -0.03}, {"atom": "Si36", "bonds_angstrom": {"Si28": 2.299, "Ge290": 2.322, "Si29": 2.366, "Si42": 2.412}, "bond_angles_degrees": [68.8, 73.9, 114.7, 122.1, 123.2, 126.8], "iao_charge": -0.1, "iao_charge_in_the_clean_stack": 0.01}, {"atom": "Si47", "bonds_angstrom": {"Si39": 2.307, "Si52": 2.318, "Si55": 2.338, "Ge290": 2.361}, "bond_angles_degrees": [73.2, 112.5, 114.4, 116.3, 116.3, 116.8], "iao_charge": -0.07, "iao_charge_in_the_clean_stack": 0.0}], "new_bonds_angstrom": {"Si36–Ge290": 2.32, "Si42–Ge290": 2.68, "Si47–Ge290": 2.36}, "broken_bonds_angstrom": {"Si36–Si47": 3.87}, "largest_move_of_a_host_atom_angstrom": {"within 5 Å": 0.96, "beyond": 0.27}, "localised_orbitals": [{"eV": 0.98, "spin": "both", "filling": 0.0, "share_on_the_near_atoms": 0.54, "largest_shares": {"Ge290": 0.2, "Si36": 0.06, "Si29": 0.04, "Si42": 0.04}}], "included_correction_for_periodic_images_eV": 0.0, "near_atoms_angstrom": {"Ge290": [0.0, 0.0, 0.0], "Si36": [-1.61, -0.08, -1.67], "Si47": [0.67, -2.16, 0.67], "Si42": [-2.48, 0.96, 0.33], "Si55": [1.93, -0.65, 1.92], "Si29": [0.26, 1.0, -2.62], "Si37": [1.65, 2.12, -1.04], "Si50": [-0.96, 2.12, 1.75], "Ge46": [3.1, 0.77, 0.35], "Si61": [0.47, 0.78, 3.12], "Ge45": [0.32, 3.52, 0.33], "Si39": [1.79, -3.3, -0.99], "Si52": [-0.96, -3.35, 1.82], "Ge51": [-3.71, -0.55, 1.71], "Si28": [-2.54, -1.97, -2.6], "Ge23": [1.65, -0.47, -3.87], "Ge60": [-2.29, -1.91, 3.15]}}, "change of HSE06's formation energy in a cell of twice the area, eV": 0.09, "higher_forms_without_the_electronic_search": {"HSE06": [{"eV_higher": 0.13, "net_spin_moment_mu_B": 0, "new_bonds_angstrom": {"Si33–Ge290": 2.37, "Si36–Ge290": 2.5, "Si42–Si47": 2.3, "Si42–Ge290": 2.67, "Si50–Ge290": 2.42, "Ge51–Ge290": 2.43}, "broken_bonds_angstrom": {"Si33–Si42": 4.59, "Si36–Si47": 3.64, "Si42–Si50": 2.85, "Si42–Ge51": 4.15}}], "r²SCAN": [{"eV_higher": 0.1, "net_spin_moment_mu_B": 0, "new_bonds_angstrom": {"Si36–Ge290": 2.31, "Si42–Ge290": 2.35, "Si47–Ge290": 2.71}, "broken_bonds_angstrom": {"Si36–Si42": 3.78}}, {"eV_higher": 0.32, "net_spin_moment_mu_B": 0, "new_bonds_angstrom": {"Si33–Ge290": 2.36, "Si36–Ge290": 2.57, "Si42–Ge290": 2.44, "Si50–Ge290": 2.59}, "broken_bonds_angstrom": {"Si33–Si42": 3.98}}, {"eV_higher": 0.62, "net_spin_moment_mu_B": 0, "new_bonds_angstrom": {"Si18–Ge290": 2.41, "Ge26–Ge290": 2.48, "Si29–Ge290": 2.38, "Si33–Ge290": 2.46, "Si36–Ge290": 2.46, "Si42–Ge290": 2.47}}, {"eV_higher": 0.71, "net_spin_moment_mu_B": 0, "new_bonds_angstrom": {"Si18–Ge290": 2.44, "Ge26–Ge290": 2.48, "Si29–Ge290": 2.4, "Si34–Ge290": 2.4, "Si37–Ge290": 2.42, "Ge45–Ge290": 2.51}}]}}, {"charge": "−1", "formation_energy_eV": {"HSE06": 4.8, "HISS": 5.46, "r²SCAN": 4.54}, "in_HSE06": {"net_spin_moment_mu_B": 1, "atoms": [{"atom": "Ge290", "bonds_angstrom": {"Si47": 2.329, "Si36": 2.428, "Si42": 2.512}, "bond_angles_degrees": [60.2, 115.5, 123.4], "iao_charge": -0.23}, {"atom": "Si36", "bonds_angstrom": {"Si28": 2.293, "Si29": 2.354, "Ge290": 2.428, "Si42": 2.479}, "bond_angles_degrees": [61.6, 70.1, 112.6, 116.2, 120.4, 121.8], "iao_charge": -0.17, "iao_charge_in_the_clean_stack": 0.01}, {"atom": "Si47", "bonds_angstrom": {"Si52": 2.314, "Si39": 2.318, "Ge290": 2.329, "Si55": 2.35}, "bond_angles_degrees": [74.4, 114.1, 115.2, 115.3, 115.4, 116.2], "iao_charge": -0.03, "iao_charge_in_the_clean_stack": 0.0}], "new_bonds_angstrom": {"Si36–Ge290": 2.43, "Si42–Ge290": 2.51, "Si47–Ge290": 2.33}, "broken_bonds_angstrom": {"Si36–Si47": 4.02}, "largest_move_of_a_host_atom_angstrom": {"within 5 Å": 1.23, "beyond": 0.2}, "hirshfeld_spins": {"Ge290": 0.2, "Si36": 0.09, "Si29": 0.05, "Si42": 0.05}, "hyperfine_couplings_MHz": [{"atom": "Si18", "isotope": "Si-29", "isotropic": -63.3, "principal_values": [-73.5, -58.6, -57.8]}, {"atom": "Si50", "isotope": "Si-29", "isotropic": -67.7, "principal_values": [-73.4, -65.6, -64.0]}, {"atom": "Si36", "isotope": "Si-29", "isotropic": -37.3, "principal_values": [-66.3, -23.9, -21.8]}, {"atom": "Si29", "isotope": "Si-29", "isotropic": -60.6, "principal_values": [-65.2, -60.2, -56.3]}], "localised_orbitals": [{"eV": 0.23, "spin": "down", "filling": 1.0, "share_on_the_near_atoms": 0.54, "largest_shares": {"Si36": 0.21, "Ge290": 0.11, "Si41": 0.03}}, {"eV": 0.8, "spin": "up", "filling": 1.0, "share_on_the_near_atoms": 0.57, "largest_shares": {"Ge290": 0.18, "Si36": 0.09, "Si29": 0.05, "Si42": 0.05}}], "included_correction_for_periodic_images_eV": -0.08, "near_atoms_angstrom": {"Ge290": [-0.1, 0.0, -0.06], "Si47": [0.58, -2.13, 0.6], "Si36": [-1.76, 0.06, -1.83], "Si42": [-2.39, 0.92, 0.4], "Si55": [1.88, -0.63, 1.87], "Si29": [0.28, 0.96, -2.6], "Si37": [1.64, 2.11, -1.05], "Si50": [-0.99, 2.18, 1.8], "Ge46": [3.09, 0.78, 0.34], "Si61": [0.45, 0.79, 3.09], "Ge45": [0.31, 3.51, 0.33], "Si39": [1.78, -3.31, -0.98], "Si52": [-0.96, -3.36, 1.81], "Si28": [-2.5, -1.97, -2.6], "Ge51": [-3.7, -0.56, 1.73], "Ge23": [1.68, -0.49, -3.86], "Ge60": [-2.29, -1.93, 3.15]}}, "change of HSE06's formation energy in a cell of twice the area, eV": 0.14, "higher_forms_without_the_electronic_search": {"r²SCAN": [{"eV_higher": 0.11, "net_spin_moment_mu_B": 1, "new_bonds_angstrom": {"Si36–Ge290": 2.34, "Si42–Ge290": 2.31, "Si47–Ge290": 2.62}, "broken_bonds_angstrom": {"Si36–Si42": 3.85}}, {"eV_higher": 0.21, "net_spin_moment_mu_B": 1, "new_bonds_angstrom": {"Si33–Ge290": 2.36, "Si36–Ge290": 2.44, "Si42–Si47": 2.26, "Si42–Ge290": 2.72, "Si50–Ge290": 2.4, "Ge51–Ge290": 2.43}, "broken_bonds_angstrom": {"Si33–Si42": 4.67, "Si36–Si47": 3.68, "Si42–Si50": 2.89, "Si42–Ge51": 4.13}}, {"eV_higher": 0.48, "net_spin_moment_mu_B": 1, "new_bonds_angstrom": {"Si29–Ge290": 2.35, "Si36–Ge290": 2.49, "Si42–Ge290": 2.49, "Si47–Ge290": 2.54}, "broken_bonds_angstrom": {"Si29–Si36": 4.0}}]}}, {"charge": "−2", "formation_energy_eV": {"HSE06": 5.93, "HISS": 6.9}, "in_HSE06": {"net_spin_moment_mu_B": 0, "atoms": [{"atom": "Ge290", "bonds_angstrom": {"Si47": 2.329, "Si36": 2.371, "Si42": 2.375}, "bond_angles_degrees": [73.9, 117.1, 125.2], "iao_charge": -0.34}, {"atom": "Si36", "bonds_angstrom": {"Si28": 2.291, "Si29": 2.305, "Ge290": 2.371}, "bond_angles_degrees": [78.6, 112.9, 121.7], "iao_charge": -0.22, "iao_charge_in_the_clean_stack": 0.01}, {"atom": "Si42", "bonds_angstrom": {"Si50": 2.306, "Ge51": 2.339, "Si33": 2.353, "Ge290": 2.375}, "bond_angles_degrees": [81.2, 112.1, 114.3, 114.4, 115.3, 116.4], "iao_charge": 0.06, "iao_charge_in_the_clean_stack": 0.02}, {"atom": "Si47", "bonds_angstrom": {"Si52": 2.31, "Ge290": 2.329, "Si55": 2.341, "Si39": 2.341}, "bond_angles_degrees": [77.0, 112.5, 114.1, 114.4, 115.2, 118.5], "iao_charge": -0.03, "iao_charge_in_the_clean_stack": 0.0}], "new_bonds_angstrom": {"Si36–Ge290": 2.37, "Si42–Ge290": 2.37, "Si47–Ge290": 2.33}, "broken_bonds_angstrom": {"Si36–Si42": 2.85, "Si36–Si47": 4.01}, "largest_move_of_a_host_atom_angstrom": {"within 5 Å": 1.3, "beyond": 0.21}, "localised_orbitals": [{"eV": 0.35, "spin": "both", "filling": 1.0, "share_on_the_near_atoms": 0.62, "largest_shares": {"Ge290": 0.15, "Si36": 0.11, "Si47": 0.08, "Si28": 0.05}}, {"eV": 0.47, "spin": "both", "filling": 1.0, "share_on_the_near_atoms": 0.59, "largest_shares": {"Si36": 0.2, "Ge290": 0.16, "Si18": 0.03}}, {"eV": 0.89, "spin": "both", "filling": 1.0, "share_on_the_near_atoms": 0.59, "largest_shares": {"Ge290": 0.14, "Si36": 0.12, "Si42": 0.09, "Si29": 0.08}}], "included_correction_for_periodic_images_eV": -0.31, "near_atoms_angstrom": {"Ge290": [-0.32, 0.01, -0.02], "Si47": [0.51, -2.07, 0.59], "Si36": [-1.66, 0.11, -1.98], "Si42": [-2.41, 0.91, 0.65], "Si55": [1.82, -0.6, 1.85], "Si37": [1.58, 2.06, -1.06], "Si29": [0.35, 0.95, -2.75], "Si50": [-1.02, 2.26, 1.91], "Ge46": [3.07, 0.78, 0.33], "Si61": [0.42, 0.82, 3.11], "Ge45": [0.29, 3.49, 0.34], "Si39": [1.76, -3.28, -0.97], "Si52": [-0.98, -3.35, 1.82], "Si28": [-2.44, -1.94, -2.63], "Ge51": [-3.79, -0.56, 1.84], "Si33": [-3.58, 2.04, -1.05], "Ge23": [1.78, -0.49, -3.93], "Ge60": [-2.32, -1.93, 3.18]}}, "change of HSE06's formation energy in a cell of twice the area, eV": 0.19}], "charges_tried_and_not_held": {"r²SCAN": {"−2": "an electron lay in the stack's own empty states, wholly or in part"}}, "agreement_of_the_functionals": {"formation_energies_of_one_sign": "5 of 5"}, "run_times": ["r²SCAN relaxation in our DFT code (289 atoms): 197 s on 16 vCPUs (AMD EPYC).", "search of the defect's forms with the learned potential PET-MAD, 2 runs (290 atoms): 342 to 491 s each on 16 vCPUs (AMD EPYC, Intel Xeon).", "r²SCAN single point with a search for lower states in our DFT code (289 atoms): 242 s on 32 vCPUs (AMD EPYC).", "r²SCAN rough single points on the proposed forms in our DFT code, 8 runs (290 atoms): 120 to 439 s each on 16 vCPUs (AMD EPYC 9755, Intel Xeon, Intel Xeon 6975P-C).", "r²SCAN relaxation in our DFT code, 36 runs (289 to 290 atoms): 15 to 35 s each on one H100.", "relaxations with a learned potential, and not DFT, 8 runs (290 atoms): 5 to 19 s each on one shared H100.", "r²SCAN single point with a search for lower states in our DFT code, 4 runs (290 atoms): 21 to 33 s each on one H100.", "HSE06 relaxation in our DFT code (289 atoms): 642 s on 32 vCPUs (AMD EPYC).", "HSE06 single point with a search for lower states in our DFT code (289 atoms): 87 s on one H200.", "HSE06 relaxation in our DFT code, 15 runs (290 to 579 atoms): 24 to 190 s each on one H100.", "HSE06 single point with a search for lower states in our DFT code, 9 runs (290 atoms): 71 to 87 s each on one H100.", "HISS single point with a search for lower states in our DFT code, 6 runs (289 to 290 atoms): 88 to 109 s each on one H100.", "TASK single point with a search for lower states in our DFT code, 5 runs (290 atoms): 21 to 36 s each on one H100.", "TASK single point with a search for lower states in our DFT code (289 atoms): 222 s on 32 vCPUs (AMD EPYC)."]}